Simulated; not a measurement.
{"formula": "Cu2BeSnSe4", "space_group": "I-4", "property": "point defect", "of": {"defect": "N on Se's site"}, "method": {"name": "HSE06 supercell at one k-point, with the atoms held where r²SCAN left them after a search in PBEsol, and corrected for its size", "program": "VASP 6.6.1, with our DFT code for the band gap and the permittivities, and pydefect 0.10.1 for the correction"}, "notes": ["Charges from +1 to −1 were calculated, in a supercell of 48 atoms whose images lie 10.4 Å apart. There, at one mean-value k-point, away from Γ, VASP relaxed eight defect structures with PBEsol, and then, with r²SCAN, the best at each charge that the defect held. A relaxation stops, often at its first step in the second functional, once it is predicted to gain under 4 meV more in the first or 8 meV in the second, and that gain is counted. One that runs out of steps may have up to 50 meV left. The size correction (after Kumagai and Oba) uses a static permittivity of 11.9 to 12.5 by axis, from our DFT code's perturbation theory with r²SCAN. That functional gives this crystal a direct gap of only 0.48 eV, so the permittivity is a rough one, from a coarse k-mesh that avoids the points of high symmetry.", "Only the nearest neighbours are listed, so longer bonds may be left out.", "The remaining notes are on the crystal's structure and ground state.", "r²SCAN puts Cu's and Ag's filled d levels too high, so such a compound's gap is typically 0.6 to 1.1 eV too narrow, and can close."], "caution": "Some of these results are doubtful; see the notes after them.", "values": {"host_band_gap_eV": 1.2, "stable_charges": [0, -1], "transition_levels": [{"charges": "0/-1", "above_valence_band_eV": null, "below_conduction_band_eV": null}]}, "structure": {"cell": {"a": 5.593, "c": 11.016}, "sites": [["Cu", "2a", 0, 0, 0], ["Cu", "2c", 0, 0.5, 0.25], ["Be", "2b", 0, 0, 0.5], ["Sn", "2d", 0, 0.5, 0.75], ["Se", "8g", 0.224, 0.2507, 0.3871]], "relaxed_in": "r²SCAN", "starting_structure": "a calculated one, made by putting other elements into a structure from the Materials Project or the Crystallography Open Database and relaxing it with the learned potential PET-OMat"}, "ground_state": {"method": "r²SCAN", "program": "our DFT code", "energy_above_hull_meV_per_atom": 18, "magnetic_order": "none"}, "notes_on_the_results": {"notes": ["VASP then ran HSE06 on two of the defect's structures and on the perfect cell, with the atoms held. Those are the states that were stable in r²SCAN or might become so, and the hybrid hasn't tested any other charge. The valence-band top is the perfect cell's highest level, moved by r²SCAN's step from its k-point to the true top, and the gap of 1.2 eV is HSE06's by our DFT code. These values leave out spin–orbit coupling, which narrows the ground state's gap by 0.03 eV.", "A carrier is widely spread in the hybrid. In so small a cell its exchange with itself and the size correction then make its level too deep, so that isn't settled. In our tests such acceptors came out 0.15 to 0.35 eV deeper than measured.", "As the Fermi level rises through the gap, the defect's charge goes from 0 to −1. (0/−1) isn't settled, and came out 0.16 eV above the valence-band top and 1.04 eV below the conduction-band bottom. No positive state was found to be stable in the gap.", "Counting from the valence-band top, the study from r²SCAN's energies, in the same gap, has (0/−1) shallow, about 0.056 eV from the valence-band top by a hydrogen-like model.", "At a charge of −1, it has 1 Be at 1.63 Å, 2 Cu at 1.97 Å and 1 Sn at 2.06 Å, where Se had 1 Be at 2.25 Å, 2 Cu at 2.42 Å and 1 Sn at 2.57 Å. At a charge of 0, with one unpaired electron and 39% of the atoms' spin on two Cu and one N, it has 1 Be at 1.64 Å, 2 Cu at 1.97 Å and 1 Sn at 2.07 Å, where Se had 1 Be at 2.25 Å, 2 Cu at 2.42 Å and 1 Sn at 2.57 Å.", "At a charge of 0 a carrier has a wide orbital, which in so small a cell gains up to 0.13 eV too much by exchange with itself, so it may be bound that much less."], "on_the_method": {"known_error": "Only two deep acceptors' levels were checked, which were 0.06 and 0.13 eV deeper than measured."}}, "run_times": {"this_property": ["Our DFT code, r²SCAN single point (8 atoms, 4×4×4 k-mesh): 7 s on 4 vCPUs (AMD EPYC).", "Our DFT code, HSE06 single point with band energies (8 atoms, 5×5×5 k-mesh, bands at 1 k-point): 70 s on 16 vCPUs (AMD EPYC).", "Our DFT code, r²SCAN single point with band energies (8 atoms, 128 k-points, bands at 4 k-points): 10 s on 4 vCPUs (AMD EPYC).", "Our DFT code, r²SCAN DFPT permittivity and Born charges with their ground state (8 atoms, 4×4×4 k-mesh): 12 min on 4 vCPUs (AMD EPYC).", "Our DFT code, r²SCAN DFPT Γ-point phonons with their ground state (8 atoms, 4×4×4 k-mesh): 11 min on 16 vCPUs (AMD EPYC).", "pydefect, finite-size charge corrections, 8 runs: 1 to 3 s each on 4 vCPUs (AMD EPYC), summing to 18 s.", "Its runs, timed or not, include those on the perfect crystal, and the semilocal search for the defect's structures."]}}